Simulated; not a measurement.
{"formula": "Co5Ni6Pt", "space_group": "Cmmm", "property": "relaxed structure and formation energy", "method": {"name": "r²SCAN", "program": "dft", "known_error": "On magnetic metals in our tests, it missed measured formation enthalpies by 0.08 eV per atom and volumes by 2% on average. Its competing phases and elements may have used any of our builds. Put on one zero, their energies agreed within 0.13 meV per atom in nine of ten, but about one magnetic run in fifty ended in another state."}, "notes": ["A learned potential took the relaxation's first steps, and DFT finished it. No distortion of lower symmetry was looked for, except any that an order of spins or orbitals brings, so the crystal may be unstable against one.", "The values with spin–orbit coupling rest on a further run, with no atom moved and the spins started along c. All the others leave it out.", "The hull is built from a list of measured and predicted phases of these elements, in the same method. Most of those were relaxed by a learned potential and then loosely by DFT, which in a few left the potential's cell as it was.", "In our tests the cohesive energies of 22 transition metals missed by 0.4 eV per atom on average, and a compound carries its elements' errors in proportion.", "The states at the Fermi level are averaged over about 0.1 eV.", "A label such as Co1 counts that element's sites, in the structure's order.", "The formation energy is relative to ferromagnetic fcc Co (lower in r²SCAN than its usual form), ferromagnetic fcc Ni and fcc Pt.", "Our list of phases has no other structure of this formula, so none was compared.", "r²SCAN puts the magnetic metals Cr, Fe and Co too low in energy beside many of their compounds, so one that has been made can seem unstable, most of all where that element is among its competing phases. In our tests, the formation energies of CoSb, Co₂P, Zr₂Co, HfCo₂, FeGe, FeSi and Cr₃Si lay about 0.1 to 0.2 eV per atom above measured ones, but those of Pt's alloys with Cr or Fe (CrPt₃, FePt, FePt₃ and Fe₃Pt) lay about as far below.", "r²SCAN can give a metal moments that are too large, or that the real one lacks, and can choose the wrong order."], "values": {"formation_energy_eV_per_atom": -0.029, "energy_above_hull_meV_per_atom": 22, "cohesive_energy_eV_per_atom": 4.8, "band_gap_eV": 0.0, "states_at_fermi_level_per_eV_per_atom": 0.71, "unenhanced_sommerfeld_coefficient_mJ_per_K2_per_mol_of_atoms": 1.66, "density_g_per_cm3": 10.51, "volume_Å3_per_atom": 11.08, "magnetic_order": "ferromagnetic", "kind_of_order_is_decided_in_this_method": true, "net_moment_μB_per_formula_unit": 14.29, "formation_energy_with_spin_orbit_eV_per_atom": -0.029, "band_gap_with_spin_orbit_eV": 0.0, "states_at_fermi_level_with_spin_orbit_per_eV_per_atom": 0.74, "dimensions_of_bonding": 3, "is_polar": false, "nearest_neighbours_Å": {"Co–Co": 2.34, "Ni–Ni": 2.44, "Co–Ni": 2.47, "Co–Pt": 2.54}, "neighbours": {"Co1": "4 Co at 2.47 Å and 8 Ni (4 at 2.48 and 4 at 2.50 Å) [cuboctahedron]", "Co2": "4 Co (2 at 2.47 and 2 at 2.48 Å) and 8 Ni (2 at 2.47, 2 at 2.48 and 4 at 2.49 Å) [cuboctahedron]", "Co3": "2 Co at 2.34 Å, 8 Ni (2 at 2.47, 4 at 2.55 and 2 at 2.63 Å) and 2 Pt at 2.54 Å [cuboctahedron]", "Ni1": "6 Co (2 at 2.47, 2 at 2.48 and 2 at 2.63 Å), 4 Ni at 2.49 Å and 2 Pt at 2.56 Å [cuboctahedron]", "Ni2": "4 Ni (2 at 2.44 and 2 at 2.49 Å), 7 Co at 2.47 to 2.55 Å and 1 Pt at 2.56 Å [cuboctahedron]", "Pt": "4 Co at 2.54 Å and 8 Ni at 2.56 Å [cuboctahedron]"}, "shortest_distances_of_other_pairs_Å": {"Pt–Pt": 3.5}, "lowest_mixture_of_other_formulas": [{"formula": "CoNi", "space_group": "Pmma", "share_of_atoms": 0.452, "formation_energy_eV_per_atom": -0.024, "structure_is_from": "our own calculations"}, {"formula": "Co2NiPt", "space_group": "Cmcm", "share_of_atoms": 0.333, "formation_energy_eV_per_atom": -0.117, "structure_is_from": "our own calculations"}, {"formula": "CoNi8", "space_group": "I4/mmm", "share_of_atoms": 0.214, "formation_energy_eV_per_atom": -0.007, "structure_is_from": "Alexandria"}], "energy_above_that_mixture_meV_per_atom": 22}, "structure": {"cell": {"a": 3.5, "b": 10.478, "c": 7.254}, "sites": [["Co", "2a", 0, 0, 0], ["Co", "4i", 0, 0.334, 0], ["Co", "4j", 0, 0.3243, 0.5], ["Ni", "4l", 0, 0.5, 0.2418], ["Ni", "8n", 0, 0.1686, 0.2442], ["Pt", "2d", 0, 0, 0.5]], "relaxed_in": "r²SCAN", "before_relaxation": {"source": "a calculated one from the Alexandria database", "space_group": "Cmmm", "cell": {"a": 3.53, "b": 10.626, "c": 7.271}, "sites": [["Co", "2a", 0, 0, 0], ["Co", "4i", 0, 0.3335, 0], ["Co", "4j", 0, 0.324, 0.5], ["Ni", "4l", 0, 0.5, 0.2405], ["Ni", "8n", 0, 0.1689, 0.243], ["Pt", "2d", 0, 0, 0.5]]}}, "run_times": {"relaxation_and_ground_state": ["The learned potential PET-OMat, first guess at the structure, which DFT may not use (12 atoms): 8 s on 4 vCPUs (Intel Xeon).", "r²SCAN single point, 22 runs (12 atoms): from 18 s (324 k-points, light settings) to 86 s (324 k-points, spin-polarised, light settings) on 4 vCPUs (AMD EPYC), summing to 16 min.", "r²SCAN single point, 22 runs (spin-polarised): from 14 s (12 atoms, 400 k-points, light settings) to 1.8 min (48 atoms, 200 k-points) on 16 vCPUs (AMD EPYC), summing to 10 min.", "r²SCAN relaxation, 9 runs (spin-polarised): from 17 s (12 atoms, 288 k-points, 5 steps) to 3.2 min (48 atoms, 90 k-points, 7 steps) on 16 vCPUs (AMD EPYC), summing to 7.7 min.", "r²SCAN single point with band energies (12 atoms, 750 k-points, bands at 301 k-points, spin-polarised): 49 s on 16 vCPUs (AMD EPYC).", "r²SCAN single point with density of states (12 atoms, 144 k-points, 1,152-point k-mesh for the density of states, spin-polarised): 16 s on 16 vCPUs (AMD EPYC).", "r²SCAN+SOC single point with density of states (12 atoms, 144 k-points, 1,152-point k-mesh for the density of states): 87 s on 16 vCPUs (AMD EPYC).", "Together these used 6.6 vCPU-hours."]}}